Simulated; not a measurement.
{"formula": "Mg5Ga2", "space_group": "Ibam", "property": "vacancy", "of": {"defect": "Ga vacancy", "charge": 0}, "method": {"name": "r²SCAN supercell, relaxed in a fixed cell", "program": "dft", "known_error": "In 25 pure metals the vacancy's energy was 0.3 eV from the measured one on average and up to 1.1 eV off; no alloy or metallic compound was checked, and of magnetic compounds only two oxides, whose O vacancies were 0.3 and 0.9 eV too high."}, "notes": ["It is in a supercell of 70 atoms that repeats every 11.8 Å.", "Its cell was run without spin, so no moment was looked for.", "In the compound the chemical potential of Ga is at most its element's, and wherever it is lower, the vacancy costs less by as much."], "values": {"formation_energy_with_its_atom_put_in_its_element_eV": 1.41, "the_same_with_no_atom_moved_eV": 1.49, "element_as": "α-Ga (space group Cmce)", "change_of_net_moment_muB": null}, "structure": {"cell": {"a": 6.926, "b": 13.586, "c": 5.996}, "sites": [["Mg", "4a", 0, 0, 0.25], ["Mg", "8g", 0, 0.2324, 0.25], ["Mg", "8j", 0.1547, 0.416, 0], ["Ga", "8j", 0.2363, 0.6222, 0]], "relaxed_in": "r²SCAN", "starting_structure": "a measured one from the Crystallography Open Database"}, "ground_state": {"method": "r²SCAN", "program": "dft", "energy_above_hull_meV_per_atom": 0, "magnetic_order": "none"}, "notes_on_the_results": {"notes": ["Relaxing moves the nearest atoms: 10 Mg by between 0.11 Å inwards and 0.19 Å outwards.", "A learned potential (PET-OMat) gave DFT its first guess, and found no other low minimum by pushing the atoms around this vacancy."]}, "run_times": {"this_property": ["The learned potential PET-OMat, relaxations of a supercell with a vacancy (69 atoms, 1 defect position): 45 s on 16 vCPUs (AMD EPYC).", "r²SCAN relaxation in a fixed cell, 2 runs (16 k-points, 4 steps): 62 s (69 atoms) and 63 s (70 atoms) on 16 vCPUs (AMD EPYC).", "r²SCAN single point, 3 runs: from 22 s (14 atoms, 540 k-points) to 3.0 min (69 atoms, 108 k-points) on 16 vCPUs (AMD EPYC), summing to 4.1 min.", "r²SCAN single point (14 atoms, 80 k-points): 15 s on 4 vCPUs (AMD EPYC).", "Together these used 1.9 vCPU-hours.", "Its runs, timed or not, include those on the perfect crystal, but not any shared ones behind its element's energy."]}}